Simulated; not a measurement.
{"formula": "LaMnPoO6", "space_group": "C2/c", "property": "Bader charges", "method": {"name": "r²SCAN+U (U = 1.7 eV on Mn), with Bader's analysis of the density", "program": "our DFT code", "known_error": "In our tests on over 100 crystals, our DFT code's and VASP's mean charges of an element differed by 0.01 e in the median, and by about 0.3 e at most, in perchlorates, where our DFT code's match a calculation with all the electrons."}, "notes": ["A Bader charge is not an oxidation state: in a salt it's usually smaller, and in an alloy it also counts how the atoms share the space.", "Our own script averages the atoms' charges, and gives any maximum of the density on a bond between two like atoms of a non-metal or metalloid to those atoms.", "The values leave out spin–orbit coupling.", "The remaining notes are on the crystal's structure and ground state.", "Nearly all the compounds of Po from which the hull is built are copies of like elements' compounds, so a missing competing phase is likelier than usual.", "In our tests on oxides, the gap in r²SCAN with a U missed measured ones by 0.5 eV on average, and was about as often too wide as too narrow.", "r²SCAN+U can choose the wrong magnetic order, or give one to a crystal that really has none.", "With a U, an order of the d orbitals can distort a crystal far more than it really does."], "caution": "The crystal's structure or ground state is in some doubt; see the notes after the results.", "structure": {"cell": {"a": 5.476, "b": 9.006, "c": 10.475, "beta": 91.78}, "sites": [["La", "4a", 0, 0, 0], ["Mn", "4e", 0, 0.3268, 0.25], ["Po", "4e", 0, 0.6648, 0.25], ["O", "8f", 0.1313, 0.4863, 0.3553], ["O", "8f", 0.1721, 0.1911, 0.8672], ["O", "8f", 0.1807, 0.1787, 0.3509]], "relaxed_in": "r²SCAN+U (U = 1.7 eV on Mn)", "starting_structure": "a guess, made by putting other elements into another crystal's structure, with its cell estimated from like compounds, by learned potentials and a fit to DFT's volumes"}, "values": {"mean_charges_e": {"La": 2.3, "Mn": 1.85, "Po": 2.99, "O": -1.19}, "mean_basin_volumes_Å3": {"La": 19.5, "Mn": 7.9, "Po": 11.8, "O": 15.0}}, "ground_state": {"method": "r²SCAN+U", "program": "our DFT code", "energy_above_hull_meV_per_atom": 101, "magnetic_order": "antiferromagnetic"}, "notes_on_the_results": {"notes": ["The remaining notes are on the crystal's structure and ground state.", "The crystal's relaxation began in space group P-31c with 18 atoms in the primitive cell, and didn't keep that symmetry.", "The ground state's band edges weren't searched for again with spin–orbit coupling, so its gap with that may be too wide."]}, "run_times": {"this_property": ["Our DFT code, r²SCAN+U single point with Bader charges (36 atoms, 72 k-points, spin-polarised): 75 s on 16 vCPUs (Intel Xeon)."]}}